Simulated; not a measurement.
{"formula": "Cs3CaNp3S8", "space_group": "R-3m", "property": "plasma frequency and Fermi velocity", "method": {"name": "r²SCAN+rVV10", "program": "The DFT code and BoltzTraP2 26.3.1", "known_error": "In our tests on 28 metals, its plasma frequencies missed the measured ones by 13% in the median and were mostly too high, most of all in the magnets Fe and FeSn, at 1.7 and 2.6 times the measured."}, "notes": ["BoltzTraP2 interpolated the bands from 1064 irreducible k-points. The sums over the Fermi surface are at 300 K, without spin–orbit coupling. The plasma frequency is Drude's, unscreened. All electrons are taken to have one mean free path λ, which isn't calculated. Correlations that make electrons heavier are left out.", "In reality an actinide's 5f bands are much changed by spin–orbit coupling and by correlation, which are left out, so these figures are only a rough guide wherever those bands reach the Fermi level.", "These are the figures of the magnetic order that is given, and can change much with that order.", "The remaining notes are on the crystal's structure and ground state.", "A partly filled 5f shell has several states in r²SCAN, and a calculation can end in one that is up to 0.1 eV per atom above the lowest, with another gap and another ranking of the magnetic orders.", "The ground state's moments on neptunium are the spins alone, without the orbital moments that spin–orbit coupling brings. The real moments on neptunium, and their order, may be quite different, or they may vanish.", "The ground state's two gaps alone don't show whether spin–orbit coupling has inverted the bands.", "r²SCAN+rVV10 can give a metal moments that are too large, or that the real one lacks, and can choose the wrong order."], "caution": "Some of these results are doubtful; see the notes after them.", "structure": {"cell": {"a": 8.162, "c": 24.197}, "sites": [["Cs", "9d", 0.5, 0, 0.5], ["Ca", "3a", 0, 0, 0], ["Np", "9e", 0.5, 0, 0], ["S", "6c", 0, 0, 0.2723], ["S", "18h", 0.1605, 0.8395, 0.6069]], "relaxed_in": "r²SCAN+rVV10", "starting_structure": "a calculated one from the Alexandria database"}, "values": {"plasma_frequency_eV": 0.38, "rms_fermi_velocity_1e5_m_per_s": 0.88, "resistivity_times_mean_free_path_1e-16_ohm_m2": 331, "lowest_plasma_frequency_eV": 0.04, "highest_plasma_frequency_eV": 0.46, "resistivity_times_mean_free_path_along_best_axis_1e-16_ohm_m2": 222, "resistivity_times_mean_free_path_along_worst_axis_1e-16_ohm_m2": null, "spin_polarisation_of_current_percent": 100}, "ground_state": {"method": "r²SCAN+rVV10", "program": "dft", "energy_above_hull_meV_per_atom": 15, "magnetic_order": "ferromagnetic", "kind_of_order_is_decided_in_this_method": false}, "notes_on_the_results": {"notes": ["The plasma frequency is 0.46 eV in the ab plane and 0.04 along c, with a root mean square of 0.38.", "The resistivity times λ is 222 × 10⁻¹⁶ Ω m² in the ab plane and 20000 along c, with a harmonic mean of 331. A product of over 999 isn't given as a value, since it is only rough, and the k-mesh's noise can make it far too low.", "The mean plasma frequency is 0.38 eV for the majority spin and 0.00 eV for the minority spin, which add in squares. In these sums the two spins have 0.22 and 0.00 states per eV and atom. With one relaxation time, the current's spin polarisation is 100%, in favour of the majority spin.", "A plasma frequency under 0.2 eV may be mostly the k-mesh's noise.", "The remaining notes are on the crystal's structure and ground state.", "The magnetic order is undecided, since the lowest states are too close to rank with confidence.", "The ground state's Fermi level lies about 0.2 eV above a gap of about 0.4 eV, with 1 electron between them for every 15 atoms. r²SCAN puts the filled 5f levels of neptunium too high and the empty ones too low, which can close a gap, and then makes its magnetic order unreliable."]}, "run_times": {"this_property": ["r²SCAN+rVV10 single point with band energies, 10 runs (15 atoms, 200 k-points, spin-polarised): from 2.9 min (bands at 28 k-points) to 12 min (bands at 532 k-points) on 16 vCPUs (Intel Xeon), summing to 55 min.", "BoltzTraP2, band interpolation and Boltzmann transport, 5 runs (15 atoms, 3 bands): from 3 s (28 irreducible k-points) to 10 s (1,064 irreducible k-points) on 4 vCPUs (AMD EPYC), summing to 23 s.", "Together these used 15 vCPU-hours."]}}